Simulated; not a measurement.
{"formula": "Ag4SnF10", "space_group": "I4/m", "property": "Mössbauer parameters", "of": {"nucleus": "119Sn"}, "method": {"name": "r²SCAN", "program": "dft", "known_error": "In our tests its isomer shifts missed 27 measured ones by 0.12 mm/s on average, and its splittings were typically a quarter off, and too large for tin(II)."}, "notes": ["The parameters are for atoms at rest. Velocities are for the γ ray of 23.87 keV. The splitting has the sign of eQVzz, for the excited level's tabulated quadrupole moment Q of −132 mb (Stone, IAEA, INDC(NDS)-0833, 2021).", "The hyperfine field rests on the calculated magnetic order, leaves out its orbital and dipolar parts, and isn't given as a value. At Sb in Pd₂MnSb it was 15% too large (Phys. Rev. C 13, OSTI 7362589).", "The isomer shift is against CaSnO₃ or SnO₂, from the density at the nucleus by a straight line that is fitted to the measured shifts of 27 sites. How well it ranks similar crystals hasn't been tested.", "Spin–orbit coupling is left out, which can move the gradients at and beside Sn. In our tests it moved some heavy elements' by next to nothing, and Bi's in Bi₂Se₃ by over half.", "The gradients are those of the magnetic state, whose order, uneven filling of the orbitals or slight distortion can give a site a gradient or an asymmetry that the structure's symmetry forbids.", "The remaining notes are on the crystal's structure and ground state.", "Without a U, r²SCAN can turn an insulating oxide or halide with moments into a metal.", "r²SCAN can give a metal moments that are too large, or that the real one lacks, and can choose the wrong order."], "caution": "The crystal's structure or ground state is in some doubt; see the notes after the results.", "structure": {"cell": {"a": 8.589, "c": 5.395}, "sites": [["Ag", "8h", 0.1978, 0.4134, 0], ["Sn", "2a", 0, 0, 0], ["F", "4d", 0, 0.5, 0.25], ["F", "16i", 0.1147, 0.1645, 0.2258]], "relaxed_in": "r²SCAN", "starting_structure": "a calculated one from the Alexandria database"}, "values": {"sites": {"Sn": {"isomer_shift_mm_per_s": -0.31, "quadrupole_splitting_mm_per_s": 0.01, "Vzz_1e21_V_per_m2": -0.148, "asymmetry": 0, "Vzz_axis": "along c", "contact_hyperfine_field_T": null}}}, "ground_state": {"method": "r²SCAN", "program": "dft", "energy_above_hull_meV_per_atom": 69, "magnetic_order": "ferromagnetic", "kind_of_order_is_decided_in_this_method": false}, "notes_on_the_results": {"notes": ["At Sn the calculation gives a contact hyperfine field of −2.4 T, counted as positive along the crystal's net spin moment.", "By Löwdin's projections, Sn's valence shell holds 0.76 s and 1.25 p electrons, of which the p orbital along the axis of Vzz holds 0.42 electrons, and the two across it 0.42 each on average. These counts move charge from anions to cations, so they compare only between sites with like neighbours, and to about 0.03 electron. In our tests an imbalance of under 0.2 electron followed the gradient poorly. In a few test crystals an s electron was worth about +3.6 mm/s of shift, and a p electron −0.4.", "The remaining notes are on the crystal's structure and ground state.", "The magnetic order is undecided, since the lowest states are too close to rank with confidence.", "The ground state's Fermi level lies about 0.2 eV below a gap of about 1.6 eV, with 2 holes between them for every 15 atoms."]}, "run_times": {"this_property": ["r²SCAN single point with electric field gradients, 2 runs (15 atoms, spin-polarised): 34 s (500 k-points) and 59 s (1,215 k-points) on 16 vCPUs (AMD EPYC).", "r²SCAN single point (15 atoms, 500 k-points, spin-polarised): 41 s on 16 vCPUs (AMD EPYC).", "Together these used 36 vCPU-minutes."]}}